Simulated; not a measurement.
{"formula": "Ag2PdCl6", "space_group": "Pnnm", "property": "orbital make-up of the electronic states", "method": {"name": "r²SCAN, with Löwdin's projections of the states", "program": "our DFT code", "known_error": "In our tests on 61 crystals, our DFT code and VASP agreed within 0.05 eV on a centre and 1 point on a share nine times in ten, but another choice of orbitals often changes a share by 10 to 60% of itself, and typically moves a centre by 0.1 eV, or by 0.3 for an early metal's d and 0.7 for a metal's p."}, "notes": ["Our DFT code projects the states on free atoms' orbitals, made orthogonal by Löwdin's method, and our own script averages over energy, so counts and shares are approximate.", "A shell's centre is the mean energy of the middle 80% of its filled states, over all its element's atoms, and its marks are the means around their 10% and 90% points. Its count includes its share of the bonds, so a formally empty shell has one too.", "Energies are from the valence-band top, and states are counted down to −12 eV, or −17 for Cl 3p. A shell may have gaps between its marks, so its centre is a mean and needn't be a level. Weight in a distant band can pull a mark far out, and the centre too.", "The shares of the highest filled and the lowest empty state are means over any states that are degenerate with them. Those within 0.3 eV can differ, since a flatter band nearby can outweigh that state.", "The rest of the states lies in shells that aren't named, such as most elements' outer s, or in no orbital, as between the atoms. Most metals' empty p shells aren't projected on, so their neighbours' counts and shares take in part of that weight.", "The remaining notes are on the crystal's structure and ground state.", "r²SCAN puts Cu's and Ag's filled d levels too high, so such a compound's gap is typically 1 to 2 eV too narrow, and can close."], "structure": {"cell": {"a": 6.094, "b": 6.604, "c": 10.859}, "sites": [["Ag", "4e", 0, 0, 0.1851], ["Pd", "2c", 0, 0.5, 0], ["Cl", "4g", 0.2137, 0.2062, 0], ["Cl", "8h", 0.224, 0.6464, 0.1538]], "relaxed_in": "r²SCAN", "starting_structure": "a calculated one from the Open Quantum Materials Database"}, "values": {"filled_shells": {"Ag 4d": {"electrons_per_atom": 9.8, "centre_eV": -2.15, "lower_mark_eV": -3.7, "upper_mark_eV": -0.7}, "Pd 4d": {"electrons_per_atom": 8.3, "centre_eV": -4.07, "lower_mark_eV": -5.6, "upper_mark_eV": -1.6}, "Cl 3p": {"electrons_per_atom": 5.4, "centre_eV": -2.85, "lower_mark_eV": -5.1, "upper_mark_eV": -0.8}}, "shares_within_0.3_eV_of_the_valence_band_top_percent": {"Cl 3p": 55, "Ag 4d": 42, "Pd 4d": 2, "the rest": 1}, "shares_within_0.3_eV_of_the_conduction_band_bottom_percent": {"Cl 3p": 58, "Pd 4d": 32, "Ag 4d": 6, "the rest": 4}, "shares_of_the_highest_filled_state_percent": {"Cl 3p": 56, "Ag 4d": 42, "Pd 4d": 1, "the rest": 1}, "shares_of_the_lowest_empty_state_percent": {"Cl 3p": 54, "Pd 4d": 33, "Ag 4d": 7, "the rest": 6}}, "ground_state": {"method": "r²SCAN", "program": "our DFT code", "energy_above_hull_meV_per_atom": 0, "magnetic_order": "none"}, "run_times": {"this_property": ["Our DFT code, r²SCAN single point with density of states (18 atoms, 75 k-points, 405-point k-mesh for the density of states): 35 s on 16 vCPUs (Intel Xeon)."]}}